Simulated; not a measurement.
{"formula": "Ni2SbSe3", "space_group": "R-3m", "property": "relaxed structure and formation energy", "method": {"name": "r²SCAN+rVV10", "program": "dft", "known_error": "On layered crystals in our tests, it missed measured formation enthalpies by 0.08 eV per atom and volumes by 1.9% on average. Its competing phases and elements may have used any of our builds. Put on one zero, their energies agreed within 0.13 meV per atom in nine of ten, but about one magnetic run in fifty ended in another state."}, "notes": ["A learned potential took the relaxation's first steps, and DFT finished it. No distortion of lower symmetry was looked for, except any that an order of spins or orbitals brings, so the crystal may be unstable against one.", "The values with spin–orbit coupling rest on a further run, with no atom moved. All the others leave it out.", "The hull is built from a list of measured and predicted phases of these elements, in the same method. Most of those were relaxed by a learned potential and then loosely by DFT, which in a few left the potential's cell as it was.", "In our tests the cohesive energies of 22 transition metals missed by 0.4 eV per atom on average, and a compound carries its elements' errors in proportion.", "The states at the Fermi level are averaged over about 0.1 eV.", "A label such as Ni1 counts that element's sites, in the structure's order.", "The formation energy is relative to ferromagnetic fcc Ni, rhombohedral Sb and trigonal Se.", "Our list of phases has no other structure of this formula, so none was compared."], "structure": {"cell": {"a": 6.958, "c": 16.687}, "sites": [["Ni", "3a", 0, 0, 0], ["Ni", "9e", 0.5, 0, 0], ["Sb", "6c", 0, 0, 0.2343], ["Se", "18h", 0.1655, 0.8345, 0.5918]], "relaxed_in": "r²SCAN+rVV10", "before_relaxation": {"source": "a calculated one from the Alexandria database", "space_group": "R-3m", "cell": {"a": 7.043, "c": 16.898}, "sites": [["Ni", "3a", 0, 0, 0], ["Ni", "9e", 0.5, 0, 0], ["Sb", "6c", 0, 0, 0.2339], ["Se", "18h", 0.1663, 0.8337, 0.5927]]}}, "values": {"formation_energy_eV_per_atom": -0.249, "energy_above_hull_meV_per_atom": 102, "cohesive_energy_eV_per_atom": 3.7, "band_gap_eV": 0.0, "states_at_fermi_level_per_eV_per_atom": 0.46, "unenhanced_sommerfeld_coefficient_mJ_per_K2_per_mol_of_atoms": 1.08, "density_g_per_cm3": 6.78, "volume_Å3_per_atom": 19.43, "magnetic_order": "none", "formation_energy_with_spin_orbit_eV_per_atom": -0.25, "band_gap_with_spin_orbit_eV": 0.0, "states_at_fermi_level_with_spin_orbit_per_eV_per_atom": 0.45, "dimensions_of_bonding": 2, "is_polar": false, "nearest_neighbours_Å": {"Ni–Se": 2.36, "Ni–Sb": 2.6}, "neighbours": {"Ni1": "6 Se at 2.38 Å [NiSe₆ octahedron, angles 85 to 95°]", "Ni2": "4 Se at 2.36 Å and 2 Sb at 2.60 Å", "Sb": "3 Ni at 2.60 Å and 3 Se at 3.34 Å [9 more Se at 3.50 to 3.52 Å]", "Se": "3 Ni (2 at 2.36 and 1 at 2.38 Å) and 1 Sb at 3.34 Å"}, "shortest_distances_of_other_pairs_Å": {"Ni–Ni": 3.48}, "lowest_mixture_of_other_formulas": [{"formula": "Ni3Se4", "space_group": "Fd-3m", "share_of_atoms": 0.53, "formation_energy_eV_per_atom": -0.378, "structure_is_from": "the Materials Project"}, {"formula": "NiSbSe", "space_group": "P2_13", "share_of_atoms": 0.318, "formation_energy_eV_per_atom": -0.334, "structure_is_from": "the Materials Project"}, {"formula": "Sb2Se3", "space_group": "Pnma", "share_of_atoms": 0.151, "formation_energy_eV_per_atom": -0.289, "structure_is_from": "the Materials Project"}], "energy_above_that_mixture_meV_per_atom": 102}, "notes_on_the_results": {"notes": ["Through its 6 Se, Ni1 shares faces with 2 Sb, and edges with 6 Ni. Through its 4 Se, Ni2 shares edges with 2 Ni, and corners with 4 Ni (Ni–Se–Ni 95°) and 4 Sb. Through its 3 Se, Sb shares a face with 1 Ni, and corners with 6 Ni.", "The strongest bonds, judged by their lengths, form layers, and the shortest contact between those is Sb–Se at 3.34 Å.", "No lower state came from starting with parallel or opposed spins."]}, "run_times": {"relaxation_and_ground_state": ["The learned potential PET-OMat, first guess at the structure, which DFT may not use (12 atoms): 10 s on 4 vCPUs (AMD EPYC).", "r²SCAN+rVV10 single point, 2 runs (12 atoms): 18 s (50 k-points, spin-polarised) and 29 s (6×6×6 k-mesh, light settings) on 4 vCPUs (Intel Xeon).", "r²SCAN+rVV10 single point, 8 runs (spin-polarised, light settings): from 11 s to 42 s (both of those: 12 atoms, 6×6×6 k-mesh) on 16 vCPUs (Intel Xeon), summing to 3.4 min.", "r²SCAN+rVV10 relaxation, 2 runs (12 atoms): 16 s (432 k-points, 4 steps) and 21 s (243 k-points, 6 steps) on 16 vCPUs (Intel Xeon).", "r²SCAN+rVV10 single point with band energies (12 atoms, 6×6×6 k-mesh, bands at 111 k-points): 18 s on 16 vCPUs (Intel Xeon).", "r²SCAN+rVV10 single point with density of states (12 atoms, 108 k-points, 864-point k-mesh for the density of states): 13 s on 16 vCPUs (Intel Xeon).", "r²SCAN+rVV10+SOC single point with density of states (12 atoms, 108 k-points, 864-point k-mesh for the density of states): 34 s on 16 vCPUs (Intel Xeon).", "Together these used 85 vCPU-minutes."]}}